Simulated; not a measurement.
{"subject": "A step of wet etching: the Ga–O bond of GaF₂(H₂O)–OGa(OH)₂(H₂O), attacked in water by water, with 3 further water molecules", "context": "The cluster is a free molecule that stands for one site of Ga₂O₃, with no lattice to hold it. A metal starts with at most four neighbours here, fewer than it has in many solids, and so may react far more easily than its film. Its levels include its uptake of water, which is taken to be fast, so they aren't like for like with a nonmetal's. It can take up only the case's own few waters, which it shares with any second metal, so it may still have too few. The etchant is met in rinses and every aqueous bath. Clusters and etchants are crossed systematically, so this needn't be a workable etch, and one step's rate isn't a film's etch rate.", "cluster_smiles": "[OH][Ga]([OH])(<-[OH2])[O:2][Ga:1](<-[OH2])([F])[F]", "etchant_smiles": "[OH2:3]", "numbered_atoms": "1 is the centre, 2 leaves it, and 3 or an atom like it attacks. Protons on N, O, S and halogens are free to move, so the names are of the starting forms.", "total_charge": 0, "method": {"search": "A learned potential (OrbMol-v2), with a correction for the solvent that we fitted to DFT, searched at random for the complexes, intermediates and saddles, with protons passing directly or by way of the other molecules. It kept only paths on which the named etchant breaks the named bond, though a water may bind the centre too, and which leave the cluster's other bonds whole. So an attack by another of the molecules, on another bond or on a capping group may be faster. It also left out structures with a further bridge to a metal, which can be much lower. Most of that search ran on a quicker network that we taught to copy the potential, which then refined the lowest. A second search tried more of the waters on each metal, and other ways of sharing them and their protons, at the minima and saddles of the likelier paths, and a third did so again at those that then seemed to decide the barrier. DFT converged those that seemed clearly lower, and ωB97M-V chose among them. B3LYP-D4 binds each of a metal's ligands about 10 kJ/mol more weakly than ωB97M-V. That, and its liking for H₃O⁺, were then allowed for in choosing those forms, the paths and the side wells. All structures are closed shells, so no path by way of radicals, or of the solid's own electrons and holes, was searched.", "structures_and_vibrations": "B3LYP-D4 in PySCF, in a C-PCM continuum of water with SMD's radii (but at least 2 Å for metals), then converged the lowest candidates, followed each saddle downhill to both its ends by relaxations in short steps, and gave the vibrations, by differences of its forces. Its basis is def2-SVP on H to F, and def2-TZVP on heavier atoms without the main groups' f functions, with diffuse functions on N, chalcogens and halogens. Every structure, vibration and energy here is from DFT or beyond. ", "energies": "Final energies are single points by PySCF, in the def2-TZVPD basis with density fitting, in SMD's continuum of water at 25 °C, with SMD18's radii for Br and I and at least 2 Å for each metal. Elements past Kr have def2's scalar-relativistic core potentials, and there is no other relativity, no spin–orbit coupling and no counterpoise correction. The second continuum is C-PCM, with 1.2 times the van der Waals radii (1.32 Å for H, and at least 2.4 Å for metals) and no surface tensions. The values in a vacuum are on the same structures. There most ions with two or more negative charges don't bind their last electrons, which only the basis holds in. CCSD(T) is a composite estimate of its basis limit in a vacuum, with ωB97M-V's solvation energy added: Hartree–Fock in quadruple zeta, MP2's correlation extrapolated from triple and quadruple zeta (both by PySCF), and Psi4's DLPNO-CCSD(T) less its local MP2 in triple zeta, with its normal cut-offs, but for a tight one on pairs and looser ones on triples. The bases are jun-cc-pV(n+d)Z for H, B to F and Al to Cl, cc-pwCVnZ for the d block, and aug-cc-pwCVnZ less its highest diffuse shell for the heavier p block, with core potentials from Cu on. The d block's outer cores and the heavier p block's d shells are correlated, and other cores are frozen. On 14 small reactions of ours, the local approximation was 0.014 eV (0.6% of their mean size) from canonical CCSD(T) on average, and at most 0.04 eV (3%), and bound every complex a little too weakly.", "charges_and_bond_orders": "Charges, Wiberg's bond orders (both in intrinsic atomic orbitals) and frontier levels are ωB97M-V's in SMD. Atoms are numbered by their lines in that point's own structure, and angles are in degrees.", "free_energies": "A free energy adds to each method's energy the zero-point and thermal terms of a rigid rotor and harmonic oscillator, with Grimme's free-rotor entropy for soft modes, at 1 mol/L. Each state is the lowest arrangement that was found for it, with no symmetry number or entropy of conformers, so values are for one bond. Changes of conformer and of hydrogen bonds, the moves of protons away from an intermediate's centre or within the reactants' and products' complexes, and a metal's uptake of water are all taken to be fast.", "barriers_and_rates": "The barrier is the largest rise in free energy along the path, from the separate reactants, their complex, or any intermediate that is reached before that rise's top. B3LYP-D4, with estimated thermal terms, judges which minima off the path are so reached. But where such a minimum seemed deep enough to raise the barrier, and its way in lay within about 30 kJ/mol of that top, ωB97M-V at 25 °C settles it for all methods. Every method's barrier is along the path that is lowest by ωB97M-V, which needn't be its own lowest. Rates are Eyring's, with no tunnelling or recrossing. The continuum is that of pure water at 25 °C at every temperature, which is a rough stand-in for a hot or concentrated bath, and its own entropy is counted in the energy. Bringing molecules together costs a gas's entropy here, so a barrier from the separate reactants probably grows too fast with temperature, by roughly 15 kJ/mol in 100 K, and these rates give no reliable activation energy."}, "known_errors": "These calculations missed their check against measurements, in every method. On 31 measured rates of molecules in water, ωB97M-V's barriers are 13 kJ/mol (17%) off on average, which is over a hundredfold in rate. It orders 49 of 53 clearly different pairs of molecules' rates rightly, but its differences are about as far off as the measured ones are large. Against 19 etch rates of Si, Ge and their compounds, each taken as one site's barrier, it's 27 kJ/mol (30%) off, and orders only 16 of 21 clear pairs rightly, so it doesn't predict selectivities. Its 22 activation energies are 30 kJ/mol (51%) too low on average. No molecule tested an oxidation, fluoride's attack on Si, or any bond of Si or Ge but Si–O, and nothing tested HfO₂, ZrO₂, a low-k film or any III–V compound but AlN. For metals, ωB97M-V's barriers are 15 kJ/mol (29%) too low on average for eight exchanges on dissolved Al and Ga. Against nine etch rates of metals' oxides they are 44 (54%) too low, and order only 8 of 14 clear pairs rightly. In our own tests, three new searches in place of the one, with an earlier and less thorough way of following them up, moved 102 barriers by 4 kJ/mol (6%) on average, 13 of them by over 10, and by at most 26. Converging and vibrating the structures again in a triple-zeta basis on every atom moved 21 smaller cases' barriers by 1.2 kJ/mol (1.4%) on average, and by at most 4. The forces leave out the grid's response. Adding it, on a finer grid, moved 34 structures' free energies by 0.3 kJ/mol on average (0.4% of a typical barrier), and by at most 3.", "separate_reactants": {"about": "The zero of every level is the cluster alone at 1 mol/L, and the etchant together with its waters at 13.8 mol/L, which is pure water's 55.3 shared among such clusters, each in the continuum. The cluster's form has OH(Ga) and OH(Ga)(Ga) in place of the named form's O(Ga)(Ga) and OH₂(Ga), since none was found that is clearly lower by ωB97M-V. Its metal has taken up no more water there, so the other levels include any that it then binds.", "cluster": {"centre": "Ga6", "centre's_charge": 1.52, "centre's_neighbours": [{"atoms": "Ga6–O5", "group": "OH(Ga), which leaves", "length_ang": 1.897, "bond_order": 0.49, "charge": -0.82, "hydrogen_bonds_accepted": 0}, {"atoms": "Ga6–O7", "group": "OH", "length_ang": 1.843, "bond_order": 0.63, "charge": -0.86, "hydrogen_bonds_accepted": 1, "angle_from_the_leaving_atom": 102}, {"atoms": "Ga6–F8", "group": "F", "length_ang": 1.805, "bond_order": 0.6, "charge": -0.63, "hydrogen_bonds_accepted": 0, "angle_from_the_leaving_atom": 109}, {"atoms": "Ga6–F9", "group": "F", "length_ang": 1.805, "bond_order": 0.6, "charge": -0.63, "hydrogen_bonds_accepted": 0, "angle_from_the_leaving_atom": 108}], "highest_filled_eV": -11.166, "lowest_empty_eV": 0.209}, "etchant_with_its_waters": {"molecules": "4 H₂O", "highest_filled_eV": -11.552}}, "mechanism": "hydrolysis, in which the metal's uptake of water isn't counted as a step of its own", "lowest_path_found": [{"point": "the reactants' complex", "molecules": "Ga₂H₁₀O₇F₂ + 2 H₂O", "free_energy_at_25_C_kJ_per_mol": {"ωB97M-V": -29.6, "PBE0-D3(BJ)": -17.9, "r²SCAN-D4": -39.1, "LC-ωPBE-D3(BJ)": -19.2, "ωB97M-V in C-PCM": -38.8}, "energy_without_thermal_terms_by_ωB97M-V_kJ_per_mol": -103.3, "centre": "Ga6", "centre's_charge": 1.37, "centre's_neighbours": [{"atoms": "Ga6–O5", "group": "OH(Ga), which leaves", "length_ang": 1.992, "bond_order": 0.4, "charge": -0.83, "hydrogen_bonds_accepted": 0}, {"atoms": "Ga6–O7", "group": "OH₂", "length_ang": 2.078, "bond_order": 0.34, "charge": -0.69, "hydrogen_bonds_accepted": 0, "angle_from_the_leaving_atom": 87}, {"atoms": "Ga6–F8", "group": "F", "length_ang": 1.87, "bond_order": 0.51, "charge": -0.67, "hydrogen_bonds_accepted": 0, "angle_from_the_leaving_atom": 89}, {"atoms": "Ga6–F9", "group": "F", "length_ang": 1.861, "bond_order": 0.52, "charge": -0.67, "hydrogen_bonds_accepted": 0, "angle_from_the_leaving_atom": 176}, {"atoms": "Ga6–O11", "group": "OH₂", "length_ang": 2.043, "bond_order": 0.36, "charge": -0.7, "hydrogen_bonds_accepted": 0, "angle_from_the_leaving_atom": 89}, {"atoms": "Ga6–O12", "group": "OH₂", "length_ang": 2.067, "bond_order": 0.35, "charge": -0.71, "hydrogen_bonds_accepted": 0, "angle_from_the_leaving_atom": 89}]}, {"point": "saddle 1", "what": "Between the two ends of its descents, Ga6–O5 breaks.", "unstable_mode_per_cm": "84i", "that_mode_mostly_changes": ["O5–Ga6"], "free_energy_at_25_C_kJ_per_mol": {"ωB97M-V": 11.9, "PBE0-D3(BJ)": 14.3, "r²SCAN-D4": -3.8, "LC-ωPBE-D3(BJ)": 17.5, "ωB97M-V in C-PCM": 2.6}, "energy_without_thermal_terms_by_ωB97M-V_kJ_per_mol": -55.3, "centre": "Ga6", "centre's_charge": 1.42, "centre's_neighbours": [{"atoms": "Ga6–O5", "group": "OH(Ga), which leaves", "length_ang": 3.004, "bond_order": 0.08, "charge": -0.85, "hydrogen_bonds_accepted": 1}, {"atoms": "Ga6–O7", "group": "OH₂", "length_ang": 1.935, "bond_order": 0.47, "charge": -0.72, "hydrogen_bonds_accepted": 0, "angle_from_the_leaving_atom": 76}, {"atoms": "Ga6–F8", "group": "F", "length_ang": 1.832, "bond_order": 0.55, "charge": -0.65, "hydrogen_bonds_accepted": 0, "angle_from_the_leaving_atom": 73}, {"atoms": "Ga6–F9", "group": "F", "length_ang": 1.828, "bond_order": 0.56, "charge": -0.65, "hydrogen_bonds_accepted": 0, "angle_from_the_leaving_atom": 176}, {"atoms": "Ga6–O11", "group": "OH₂", "length_ang": 2.012, "bond_order": 0.4, "charge": -0.71, "hydrogen_bonds_accepted": 0, "angle_from_the_leaving_atom": 89}, {"atoms": "Ga6–O12", "group": "OH₂", "length_ang": 2.035, "bond_order": 0.38, "charge": -0.69, "hydrogen_bonds_accepted": 0, "angle_from_the_leaving_atom": 83}]}, {"point": "the products' complex", "molecules": "GaH₈O₄F₂⁺ + GaH₄O₄⁻ + H₂O", "free_energy_at_25_C_kJ_per_mol": {"ωB97M-V": -17.1, "PBE0-D3(BJ)": -9.1, "r²SCAN-D4": -30.6, "LC-ωPBE-D3(BJ)": -9.4, "ωB97M-V in C-PCM": -24.6}, "energy_without_thermal_terms_by_ωB97M-V_kJ_per_mol": -83.5, "centre": "Ga6", "centre's_charge": 1.38, "centre's_neighbours": [{"atoms": "Ga6–O5", "group": "OH(Ga), which leaves", "length_ang": 3.936, "bond_order": 0, "charge": -0.84, "hydrogen_bonds_accepted": 2}, {"atoms": "Ga6–O7", "group": "OH₂", "length_ang": 2.011, "bond_order": 0.39, "charge": -0.71, "hydrogen_bonds_accepted": 0}, {"atoms": "Ga6–F8", "group": "F", "length_ang": 1.867, "bond_order": 0.51, "charge": -0.67, "hydrogen_bonds_accepted": 0}, {"atoms": "Ga6–F9", "group": "F", "length_ang": 1.864, "bond_order": 0.51, "charge": -0.67, "hydrogen_bonds_accepted": 0}, {"atoms": "Ga6–O10", "group": "OH₂", "length_ang": 2.113, "bond_order": 0.31, "charge": -0.68, "hydrogen_bonds_accepted": 0}, {"atoms": "Ga6–O11", "group": "OH₂", "length_ang": 1.993, "bond_order": 0.41, "charge": -0.72, "hydrogen_bonds_accepted": 0}, {"atoms": "Ga6–O12", "group": "OH₂", "length_ang": 2.046, "bond_order": 0.36, "charge": -0.71, "hydrogen_bonds_accepted": 0}], "imaginary_modes_counted_as_real_per_cm": ["49i"]}], "barrier": {"at_25_C_kJ_per_mol": {"ωB97M-V": 41.5, "PBE0-D3(BJ)": 32.2, "r²SCAN-D4": 35.4, "LC-ωPBE-D3(BJ)": 36.8, "ωB97M-V in C-PCM": 41.4}, "range_over_the_methods_kJ_per_mol": 9.3, "that_range_as_percent_of_ωB97M-V's_barrier": 22, "by_ωB97M-V_it_runs": "from the reactants' complex to saddle 1", "its_parts_by_ωB97M-V_kJ_per_mol": {"energy_in_a_vacuum": 28.3, "the_continuum": 19.8, "zero_point_energy": -6.8, "thermal_enthalpy": -1.6, "minus_T_times_entropy": 1.7}, "the_same_rise_by_the_structures'_B3LYP-D4_kJ_per_mol": 35.4}, "rates": [{"celsius": 25, "barrier_by_ωB97M-V_kJ_per_mol": 41.5, "log10_of_the_rate_per_second_in_pure_water": {"ωB97M-V": 5.5, "PBE0-D3(BJ)": 7.2, "r²SCAN-D4": 6.6, "LC-ωPBE-D3(BJ)": 6.4, "ωB97M-V in C-PCM": 5.5}}, {"celsius": 80, "barrier_by_ωB97M-V_kJ_per_mol": 42.1, "log10_of_the_rate_per_second_in_pure_water": {"ωB97M-V": 6.6, "PBE0-D3(BJ)": 8.0, "r²SCAN-D4": 7.5, "LC-ωPBE-D3(BJ)": 7.3, "ωB97M-V in C-PCM": 6.7}}, {"celsius": 160, "barrier_by_ωB97M-V_kJ_per_mol": 43.2, "log10_of_the_rate_per_second_in_pure_water": {"ωB97M-V": 7.7, "PBE0-D3(BJ)": 7.9, "r²SCAN-D4": 8.5, "LC-ωPBE-D3(BJ)": 7.5, "ωB97M-V in C-PCM": 7.8}}], "net_reaction": {"about": "That bond's reaction with the neutral reagent, between separate molecules in the continuum with no explicit water, each at 1 mol/L but for water, which is pure. The form of [OH][Ga]([OH])(<-[OH2])[O][Ga](<-[OH2])([F])[F] that is used has OH(Ga) and OH(Ga)(Ga) in place of the named form's O(Ga)(Ga) and OH₂(Ga), since none was found that is clearly lower by ωB97M-V. Against eight measured equilibria, ωB97M-V's net reactions are 28 kJ/mol (109%) too favourable for the four in which HF replaces a borate's OH, and 6 (47%) off on average for the rest.", "smiles": "O + [OH][Ga]([OH])(<-[OH2])[O][Ga](<-[OH2])([F])[F] >> [OH][Ga](<-[OH2])([F])[F] + [OH][Ga]([OH])([OH])<-[OH2]", "free_energy_at_25_C_kJ_per_mol": {"ωB97M-V": 35.7, "PBE0-D3(BJ)": 41.1, "r²SCAN-D4": 40.5, "LC-ωPBE-D3(BJ)": 39.4, "CCSD(T)": 32.5, "ωB97M-V in C-PCM": 43.4}, "energy_without_thermal_terms_by_ωB97M-V_kJ_per_mol": 61.7}, "starts_in_the_search": 11638, "series": ["MF₂(H₂O)–OM(OH)₂(H₂O), in which what changes is the element M", "GaF₂(H₂O)–OGa(OH)₂(H₂O) with each etchant"], "structures_ang": {"the separate cluster": ["O -1.536 -0.077 2.347", "Ga -1.036 0.659 0.760", "O -2.052 2.015 0.098", "O 0.822 1.184 0.981", "O -0.720 -0.676 -0.586", "Ga 0.886 -1.374 -1.318", "O 2.174 -0.448 -0.379", "F 0.896 -1.105 -3.102", "F 0.901 -3.151 -1.006", "H -2.483 0.042 2.518", "H -1.787 2.253 -0.804", "H 1.123 1.250 1.904", "H 1.484 0.568 0.464", "H 2.864 -0.064 -0.943", "H -1.536 -1.076 -0.933"], "the reactants' complex": ["O 1.210 1.616 0.047", "Ga -0.644 1.722 -0.116", "O -1.493 3.276 0.337", "O -1.221 1.072 -1.770", "O -0.991 0.242 1.036", "Ga -0.561 -1.660 0.629", "O -1.746 -1.453 -1.065", "F -2.029 -2.173 1.668", "F -0.108 -3.396 0.133", "O 2.017 0.603 2.426", "O 0.698 -1.665 2.238", "O 1.065 -1.012 -0.471", "O 0.549 -0.533 -3.070", "H 1.718 2.229 -0.504", "H -1.072 3.703 1.098", "H 1.765 1.086 1.597", "H -1.869 1.637 -2.217", "H -1.676 -0.525 -1.436", "H -1.492 -2.052 -1.786", "H 1.354 -2.380 2.198", "H 1.687 1.151 3.155", "H 1.218 -0.805 2.343", "H -1.845 0.279 1.492", "H 1.333 -0.076 -0.267", "H 1.289 -0.066 -3.486", "H -0.068 0.173 -2.755", "H 0.910 -0.994 -1.455"], "saddle 1": ["O -1.149 -1.112 -1.628", "Ga -1.963 -1.282 0.050", "O -2.870 -2.850 0.379", "O -3.162 0.159 0.157", "O -0.477 -0.915 1.118", "Ga 0.260 1.864 0.250", "O 0.519 0.782 -1.333", "F -0.297 1.983 1.991", "F 0.822 3.529 -0.256", "O 2.078 -1.338 0.864", "O -1.648 2.145 -0.323", "O 2.104 1.288 0.887", "O 2.722 -0.639 -1.699", "H -1.780 -1.030 -2.358", "H -2.266 -3.606 0.433", "H 1.077 -1.315 0.980", "H -3.636 0.201 1.002", "H -0.186 0.047 -1.508", "H 1.409 0.339 -1.473", "H -2.309 1.381 -0.092", "H 2.438 -1.890 1.573", "H -1.736 2.293 -1.278", "H -0.707 -0.784 2.049", "H 2.321 1.659 1.758", "H 2.210 0.290 0.968", "H 3.558 -0.148 -1.703", "H 2.668 -1.051 -0.806"], "the products' complex": ["O 1.386 1.967 -0.834", "Ga 2.338 0.438 -0.319", "O 1.735 -0.746 -1.629", "O 4.159 0.628 -0.123", "O 1.642 -0.149 1.329", "Ga -1.941 -0.170 -0.301", "O -1.026 1.310 -1.308", "F -2.942 -0.511 -1.839", "F -2.860 -1.335 0.829", "O -3.334 1.307 0.285", "O -0.575 -1.551 -0.748", "O -0.877 0.515 1.306", "O 0.609 -2.645 1.392", "H 1.445 2.686 -0.187", "H 0.288 -1.221 -1.170", "H -3.323 2.096 -0.283", "H 4.566 1.016 -0.912", "H -0.053 1.588 -1.097", "H -1.089 1.190 -2.269", "H 0.106 0.261 1.353", "H -4.254 0.994 0.283", "H -0.262 -2.051 0.058", "H 1.073 -1.774 1.495", "H -1.279 0.208 2.134", "H 2.300 -1.528 -1.711", "H 0.046 -2.728 2.176", "H 2.123 0.206 2.092"]}, "run_times": ["search by a learned potential (OrbMol-v2) plus a model of solvation (27 atoms): 548 s on 32 vCPUs (AMD EPYC).", "convergence of saddles, with the descents to their ends, by B3LYP-D4 in C-PCM water, in PySCF (27 atoms): 895 s on 16 vCPUs (AMD EPYC).", "relaxation of the lowest candidates by B3LYP-D4 in C-PCM water, in PySCF, 3 runs (27 atoms): 366 to 522 s each on 16 vCPUs (AMD EPYC, Intel Xeon).", "search by a learned potential (OrbMol-v2) plus a model of solvation, 7 runs (12 to 27 atoms): 48 to 694 s each on 16 vCPUs (AMD EPYC).", "vibrations by B3LYP-D4 in C-PCM water, in PySCF, 4 runs (27 atoms): 514 to 848 s each on 32 vCPUs (AMD EPYC, Intel Xeon).", "def2-TZVPD single points in PySCF, in four functionals in SMD water, and in ωB97M-V also in C-PCM and a vacuum, 4 runs (27 atoms): 763 to 856 s each on 8 vCPUs (AMD EPYC, Intel Xeon).", "relaxation of the lowest candidates by B3LYP-D4 in C-PCM water, in PySCF, 2 runs (15 atoms): 242 to 435 s each on 8 vCPUs (AMD EPYC).", "vibrations by B3LYP-D4 in C-PCM water, in PySCF, 2 runs (15 atoms): 246 to 331 s each on 16 vCPUs (AMD EPYC).", "def2-TZVPD single points in PySCF, in four functionals in SMD water, and in ωB97M-V also in C-PCM and a vacuum, 6 runs (3 to 15 atoms): 18 to 413 s each on 4 vCPUs (AMD EPYC).", "relaxation of the lowest candidates by B3LYP-D4 in C-PCM water, in PySCF, 5 runs (3 to 12 atoms): 17 to 134 s each on 4 vCPUs (AMD EPYC).", "vibrations by B3LYP-D4 in C-PCM water, in PySCF, 4 runs (3 to 12 atoms): 7 to 235 s each on 4 vCPUs (AMD EPYC, Intel Xeon).", "search by a learned potential (OrbMol-v2) plus a model of solvation, 3 runs (3 to 10 atoms): 10 to 220 s each on 4 vCPUs (AMD EPYC)."]}